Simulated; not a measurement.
{"formula": "La2CuGaS5", "space_group": "Cmc2_1", "property": "effective masses", "method": {"name": "r²SCAN without spin–orbit coupling or phonons, as the bare bands' conductivity masses, averaged over each edge's carriers at 300 K", "program": "The DFT code and BoltzTraP2 26.3.1", "known_error": "In our tests against HSE06 with spin–orbit coupling, r²SCAN's mean masses were 8% off for the electrons of 12 semiconductors and 13% off for the holes of nine, which were mostly too light."}, "notes": ["A carrier's mass is the harmonic mean over directions.", "The distance to the next band is the least at one k-point, among the states within 0.1 eV of the edge.", "Coordinates of k are in the reciprocal axes of the conventional cell.", "The remaining notes are on the crystal's structure and ground state.", "r²SCAN puts Cu's and Ag's filled d levels too high, so such a compound's gap is typically 0.6 to 1.1 eV too narrow, and can close."], "caution": "Some of these results are doubtful; see the notes after them.", "structure": {"cell": {"a": 3.929, "b": 17.292, "c": 11.519}, "sites": [["La", "4a", 0, 0.1158, 0], ["La", "4a", 0, 0.1342, 0.3825], ["Cu", "4a", 0, 0.2435, 0.604], ["Ga", "4a", 0, 0.4281, 0.2326], ["S", "4a", 0, 0.0441, 0.6299], ["S", "4a", 0, 0.2918, 0.0264], ["S", "4a", 0, 0.3173, 0.3365], ["S", "4a", 0, 0.3592, 0.6878], ["S", "4a", 0, 0.4977, 0.9007]], "relaxed_in": "r²SCAN", "starting_structure": "a calculated one from the Alexandria database"}, "values": {"electron_mass_mₑ": 0.76, "electron_masses_by_direction_mₑ": {"along a": 0.31, "along c": 1.4, "along b": 36}, "electron_density_of_states_mass_mₑ": 1.7, "effective_density_of_conduction_states_at_300_K_per_cm3": 5.6e+19, "conduction_bottom_at": "Γ", "distance_to_the_next_conduction_band_eV": 0.16, "hole_mass_mₑ": 1.4, "hole_masses_by_direction_mₑ": {"along a": 0.62, "along c": 2.8, "along b": 8.5}, "hole_density_of_states_mass_mₑ": 2.1, "effective_density_of_valence_states_at_300_K_per_cm3": 7.6e+19, "valence_top_at": "Γ", "distance_to_the_next_valence_band_eV": 0.0}, "ground_state": {"method": "r²SCAN", "program": "dft", "energy_above_hull_meV_per_atom": 49, "magnetic_order": "none"}, "notes_on_the_results": {"notes": ["HSE06 puts the conduction bottom at zone-boundary point k = (0, 1, 0), so the electrons' masses may differ from these."]}, "run_times": {"this_property": ["r²SCAN single point with band energies, 6 runs (18 atoms, 24 k-points): from 18 s (bands at 34 k-points) to 71 s (bands at 320 k-points) on 16 vCPUs (AMD EPYC), summing to 5.0 min.", "BoltzTraP2, band interpolation and Boltzmann transport (18 atoms, 7 bands, 517 irreducible k-points): 18 s on 4 vCPUs (AMD EPYC).", "Together these used 81 vCPU-minutes."]}}